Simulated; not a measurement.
{"material": "amorphous Y₂O₃", "defect": "interstitial H", "method": "These results are calculated by density functional theory, in the hybrid HSE06 unless a key names another functional. The film is modelled by 6 periodic cells, with no surface, which were chosen from 12 for a low energy and a wide gap. First the learned potential PET-MAD-S 1.6 quenched them from the melt at about 600 K/ps, with springs to keep hot anions from pairing. r²SCAN then aged each by keeping whichever of over 100 local disturbances lowered it, and r²SCAN+rVV10 relaxed it to zero stress. Plain r²SCAN then relaxed its atoms once more. Each site is a random hollow of a cell. The film only relaxes about the defect, and isn't melted or annealed with it, so an impurity that was there during growth may be bonded otherwise. The search can move the defect by a bond or more, and to another place at each charge. Our plane-wave PAW DFT code relaxed each charge at fixed volume and spin, first in r²SCAN (500 eV) from distorted starts and from the neighbouring charges' structures, and then in HSE06 (450 eV) from the best of those, at the k-point (¼, ¼, ¼), with Γ too for the band edges. Spin–orbit coupling and zero-point motion are left out. Charged cells have Kumagai and Oba's correction, and vertical levels that of Gake et al., both in our own code, with the film's dielectric constants from perturbation theory in r²SCAN, at Γ in one to three of its cells.", "known_error": "In our tests, mostly on vacancies, H and main-group guests in oxides and nitrides, a site's thermodynamic level in HSE06 moved by 0.05 eV in VASP at the same structures (root mean square), by 0.2 in a cell four times as large, and by 0.2 with 60% more starts, which moved a mean of six sites by 0.1. Most hardly moved, and a few by 1 eV or more. Those starts moved HSE06's vertical levels by 0.4 eV, and formation energies in both HSE06 and r²SCAN by 0.2, apart from two sites in Si₃N₄. Where we compared them, HSE06's gaps of such cells lay from about 1.5 eV under measured ones (SiO₂ and AlN) to about 1 over (Nb₂O₅), so whether a level near an edge is in a real film's gap isn't settled.", "check_against_measurements": "In HSE06, eleven vertical levels in amorphous oxides were 0.9 eV from measured absorption, photoemission and detrapping energies (root mean square), which misses our bar of 0.6, though an absorption also has the attraction that these leave out. The error in a change was 1.2 eV, against 2.1 for predicting none. HSE06's thermodynamic levels in two silicate glasses failed against redox potentials in melts: under 80% of pairs were in order, and changes were worse than predicting none. A melt compensates each charge and these cells don't, and the errors follow the defect's charge, by about 1 eV for each unit.", "definitions": "A level is the Fermi level at which two relaxed charges are equal in energy, whatever barrier lies between them. A vertical level keeps the atoms of its first charge, and has no attraction between electron and hole. Each method's edges are its own highest filled and lowest empty levels of the same cell with nothing added. They can be tail states, and they and the film's own traps can lie on the miscoordinated atoms that a fast quench leaves. U is the level at which a charge gains an electron less that at which it loses one. It is given only at sites where every carrier is on or beside the defect, so its mean needn't be the difference of the mean levels. A carrier counts as spread if under about half of it lies in a sphere of 15 atoms' volume. So small a cell can't hold a shallow, hydrogen-like state. A state with no unpaired electron is spin-restricted. Each method has its own state of each charge, which is the lowest that it found, except that one with a spread carrier has to be 0.7 eV lower to count, and one with a carrier trapped elsewhere 0.5 eV. Charges that weren't tried can be lower, as the film itself can trap further carriers. A bond is any contact within 0.45 Å of the covalent radii's sum that no third atom bridges at over 80°. Formation energies have the Fermi level at the method's own valence edge, and exchange atoms with H₂ molecules. They leave out what the glass itself gained, where undoing the defect shows a gain. An atom's spin or share is that in its Voronoi cell.", "charges_tried": ["+1", "0", "−1"], "site": "2 of 6", "place_angstrom": [2.89, 0.98, 4.53], "the_host_cells_atoms_by_number_of_bonds_in_r2scan": {"O": {"3": 4, "4": 47, "5": 11, "6": 1}, "Y": {"5": 3, "6": 27, "7": 12}}, "structure_before_relaxing_made_from_the_r2scan_host": {"lattice_angstrom": [[11.455, 0.092, 0.089], [0.092, 11.572, -0.126], [0.09, -0.124, 11.455]], "positions_angstrom": {"O1": [4.15, 7.59, 1.45], "O2": [3.32, 0.15, 6.39], "O3": [8.5, 4.75, 6.51], "O4": [3.83, 10.41, 1.2], "O5": [8.92, -0.12, 9.25], "O6": [6.04, 8.79, 7.03], "O7": [9.26, 0.54, 0.74], "O8": [3.21, 8.21, 4.24], "O9": [7.37, 13.41, 3.68], "O10": [1.26, 9.61, 11.35], "O11": [6.5, 11.57, 6.21], "O12": [5.16, 11.05, 3.72], "O13": [8.3, 5.73, 9.24], "O14": [3.01, 2.7, 5.67], "O15": [9.29, 10.28, 6.3], "O16": [1.17, 6.9, 1.52], "O17": [6.45, 7.54, 3.89], "O18": [9.6, 9.3, 11.13], "O19": [0.4, 8.62, 5.49], "O20": [8.01, 2.88, 9.54], "O21": [9.29, 7.41, 6.0], "O22": [3.98, 9.68, 9.86], "O23": [5.86, 2.96, 6.08], "O24": [5.26, 3.22, 8.71], "O25": [3.63, 4.9, 2.21], "O26": [6.92, 2.19, 1.05], "O27": [11.32, 3.53, 6.54], "O28": [2.97, 9.13, 7.36], "O29": [8.6, 8.38, 8.49], "O30": [8.04, 9.95, 3.77], "O31": [5.69, 5.8, 7.68], "O32": [11.65, 6.33, 7.05], "O33": [6.07, 7.44, 9.97], "O34": [3.59, 5.32, 4.93], "O35": [9.76, 6.69, 3.42], "O36": [2.46, 3.6, 8.33], "O37": [0.7, 0.8, 0.2], "O38": [7.3, 8.3, 1.05], "O39": [4.67, 4.47, 11.12], "O40": [4.44, 2.32, 3.11], "O41": [-0.59, 4.27, 9.55], "O42": [10.25, 3.59, 0.99], "O43": [6.17, 0.18, 9.04], "O44": [7.22, 5.12, 11.94], "O45": [0.8, 5.19, 4.1], "O46": [1.7, 10.59, 3.31], "O47": [2.89, 6.92, 9.91], "O48": [2.9, 0.8, 9.14], "O49": [0.15, 7.43, 9.55], "O50": [6.61, 10.89, 0.46], "O51": [6.46, 4.93, 3.2], "O52": [9.55, 3.8, 3.85], "O53": [9.9, 0.8, 3.59], "O54": [0.5, 0.48, 5.97], "O55": [8.9, 1.73, 6.65], "O56": [0.16, 10.06, 8.44], "O57": [1.88, 4.11, 11.0], "O58": [9.65, 6.49, 0.62], "O59": [10.59, 9.57, 2.28], "O60": [4.03, 1.57, 0.29], "O61": [0.95, 2.18, 3.07], "O62": [2.92, 6.2, 7.37], "O63": [-0.2, 1.56, 8.88], "Y64": [9.75, 3.48, 7.99], "Y65": [6.03, 9.42, 4.78], "Y66": [4.6, 6.49, 3.45], "Y67": [7.4, 3.78, 4.8], "Y68": [0.33, 2.67, 10.79], "Y69": [7.76, 6.56, 2.3], "Y70": [6.23, 4.97, 9.73], "Y71": [1.9, -1.37, 5.56], "Y72": [1.86, 8.81, 9.34], "Y73": [5.47, 3.79, 1.54], "Y74": [1.27, 5.49, 8.82], "Y75": [7.63, 10.21, 7.83], "Y76": [5.14, 0.53, 1.92], "Y77": [10.67, 8.26, 7.6], "Y78": [8.28, 7.58, 10.51], "Y79": [7.5, 0.82, 10.76], "Y80": [4.35, 10.89, 8.0], "Y81": [6.79, 1.95, 7.79], "Y82": [10.51, 11.75, 7.42], "Y83": [4.1, 4.32, 6.89], "Y84": [-0.35, 5.28, 2.22], "Y85": [9.95, 8.81, 4.38], "Y86": [8.99, 4.65, -0.48], "Y87": [1.83, 1.78, 7.3], "Y88": [1.93, 6.74, 5.53], "Y89": [11.24, 8.05, 11.92], "Y90": [11.06, 2.31, 4.8], "Y91": [4.47, 7.55, 8.27], "Y92": [2.95, 5.94, 0.39], "Y93": [11.67, 0.2, 2.39], "Y94": [2.51, 8.91, 2.22], "Y95": [10.78, 11.05, 10.46], "Y96": [3.64, 2.83, 10.08], "Y97": [8.29, 11.86, 4.87], "Y98": [7.64, 6.74, 7.28], "Y99": [2.63, 3.6, 3.69], "Y100": [5.28, 8.99, 0.15], "Y101": [8.83, 2.24, 2.2], "Y102": [10.34, 5.51, 5.44], "Y103": [4.73, 1.3, 5.06], "Y104": [2.81, -0.21, 11.18], "Y105": [8.48, 10.14, 1.53], "H106": [2.89, 0.98, 4.53]}}, "gap_in_hse06_ev": 5.22, "gap_in_r2scan_ev": 4.22, "levels": [{"charges": "+1/0", "above_valence_edge_in_hse06_ev": 4.7, "below_conduction_edge_in_hse06_ev": 0.52, "above_valence_edge_in_r2scan_ev": 3.91, "notes_on_hse06": ["Here a carrier lies mainly on the film's atoms beyond the defect's first neighbours at charge 0, in a trap that the film has anyway or that the defect made."]}, {"charges": "0/−1", "above_valence_edge_in_hse06_ev": 2.5, "below_conduction_edge_in_hse06_ev": 2.72, "above_valence_edge_in_r2scan_ev": 1.61, "notes_on_hse06": ["Here a carrier lies mainly on the film's atoms beyond the defect's first neighbours at charge 0, in a trap that the film has anyway or that the defect made."]}, {"charges": "+1/−1", "above_valence_edge_in_hse06_ev": 3.6, "below_conduction_edge_in_hse06_ev": 1.62, "above_valence_edge_in_r2scan_ev": 2.76}], "states_in_hse06": [{"charge": "+1", "unpaired_electrons": 0, "carriers": "on or beside the defect", "lowest_of_the_charges_tried_at_fermi_levels": "below 3.60 eV", "formation_energy_in_hse06_ev": -3.51, "formation_energy_in_r2scan_ev": -2.63, "correction_included_in_hse06_ev": 0.09, "bonds_of_the_added_H": "O at 0.97, Y at 2.53 Å", "other_minima": [{"uncorrected_energy_over_this_in_hse06_ev": 0.16, "unpaired_electrons": 0}], "unpaired_electrons_tried_in_either_method": [0], "starts": {"HSE06": 2, "r²SCAN": 21}, "largest_force_ev_per_angstrom": 0.035, "relaxed_positions_of_atoms_that_moved_over_0.15_angstrom": {"O6": [5.84, 9.02, 7.12], "O8": [3.3, 8.38, 4.25], "O28": [2.82, 8.96, 7.27], "O32": [11.81, 6.41, 7.01], "O34": [3.49, 5.49, 5.01], "O45": [0.63, 4.51, 3.87], "O61": [1.33, 1.84, 3.1], "O62": [3.04, 6.18, 7.56], "Y71": [1.86, -1.24, 5.48], "Y88": [2.18, 7.14, 5.88], "Y90": [11.19, 2.46, 4.66], "Y93": [11.45, -0.04, 2.24], "Y99": [2.74, 3.72, 3.76], "H106": [1.9, 1.08, 3.3]}}, {"charge": "0", "unpaired_electrons": 1, "carriers": "some trapped elsewhere in the film", "formation_energy_in_hse06_ev": 1.19, "formation_energy_in_r2scan_ev": 1.29, "bonds_of_the_added_H": "O at 0.97, Y at 2.53 Å", "atoms_with_most_spin": [{"atom": "Y78", "spin": 0.21, "from_the_added_atom_angstrom": 8.4, "bonds": "O at 2.19, O at 2.24, O at 2.25, O at 2.27, O at 2.31, O at 2.66 Å"}, {"atom": "Y75", "spin": 0.2, "from_the_added_atom_angstrom": 7.7, "bonds": "O at 2.18, O at 2.26, O at 2.27, O at 2.35, O at 2.38, O at 2.46 Å"}, {"atom": "Y100", "spin": 0.12, "from_the_added_atom_angstrom": 5.8, "bonds": "O at 2.27, O at 2.27, O at 2.29, O at 2.32, O at 2.32, O at 2.42 Å"}], "other_minima": [{"uncorrected_energy_over_this_in_hse06_ev": 0.07, "unpaired_electrons": 1}, {"uncorrected_energy_over_this_in_hse06_ev": 0.51, "unpaired_electrons": 1, "carriers": "on or beside the defect"}], "unpaired_electrons_tried_in_either_method": [1], "starts": {"HSE06": 3, "r²SCAN": 26}, "largest_force_ev_per_angstrom": 0.023, "relaxed_positions_of_atoms_that_moved_over_0.15_angstrom": {"O3": [8.65, 4.71, 6.48], "O6": [5.81, 9.03, 7.11], "O8": [3.29, 8.37, 4.24], "O28": [2.8, 8.95, 7.26], "O32": [11.83, 6.4, 6.99], "O33": [5.91, 7.24, 10.12], "O34": [3.5, 5.49, 5.0], "O45": [0.64, 4.5, 3.85], "O50": [6.54, 10.92, 0.62], "O61": [1.34, 1.82, 3.1], "O62": [3.05, 6.17, 7.56], "Y71": [1.87, -1.25, 5.46], "Y78": [8.15, 7.7, 10.43], "Y88": [2.2, 7.14, 5.87], "Y90": [11.18, 2.43, 4.65], "Y93": [11.44, -0.07, 2.22], "Y98": [7.77, 6.59, 7.26], "Y99": [2.75, 3.72, 3.76], "Y102": [10.5, 5.47, 5.43], "H106": [1.87, 1.04, 3.31]}}, {"charge": "−1", "unpaired_electrons": 0, "lowest_of_the_charges_tried_at_fermi_levels": "above 3.60 eV", "formation_energy_in_hse06_ev": 3.69, "formation_energy_in_r2scan_ev": 2.9, "correction_included_in_hse06_ev": 0.03, "bonds_of_the_added_H": "Y at 2.14, Y at 2.23, Y at 2.39 Å", "unpaired_electrons_tried_in_either_method": [0], "starts": {"HSE06": 1, "r²SCAN": 16}, "largest_force_ev_per_angstrom": 0.018, "relaxed_positions_of_atoms_that_moved_over_0.15_angstrom": {"O4": [3.64, 10.25, 1.12], "O6": [5.85, 9.01, 7.09], "O7": [8.97, 0.47, 0.74], "O9": [7.55, 13.43, 3.55], "O10": [1.13, 9.54, 11.28], "O11": [6.62, 11.63, 6.13], "O18": [9.47, 9.21, 11.13], "O20": [7.97, 2.93, 9.4], "O26": [7.59, 2.91, 0.76], "O27": [11.34, 3.68, 6.58], "O37": [0.43, 0.74, 0.16], "O42": [10.43, 3.58, 1.01], "O44": [7.22, 5.46, 11.76], "O48": [2.89, 0.79, 9.31], "O50": [6.41, 10.94, 0.62], "O53": [10.12, 0.79, 3.6], "O55": [9.01, 1.79, 6.57], "O57": [2.03, 3.91, 11.12], "O59": [10.4, 9.3, 2.25], "O60": [5.05, 1.85, 0.2], "O61": [1.01, 2.34, 3.25], "O63": [-0.13, 1.67, 8.76], "Y72": [1.74, 8.72, 9.3], "Y73": [5.59, 3.73, 1.47], "Y76": [4.7, 0.42, 1.94], "Y78": [8.17, 7.47, 10.54], "Y79": [7.21, 0.97, 10.93], "Y86": [8.89, 4.49, -0.35], "Y90": [11.06, 2.36, 4.95], "Y93": [12.04, 0.52, 2.48], "Y94": [2.4, 8.78, 2.24], "Y95": [10.53, 10.99, 10.54], "Y96": [3.77, 2.77, 10.15], "Y101": [9.06, 2.22, 2.17], "Y104": [2.5, -0.4, 11.15], "H106": [2.65, 1.05, 1.36]}}]}